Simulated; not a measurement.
{"formula": "Tl2SnVBr6", "space_group": "P2_1/c", "property": "magnetic ground state among collinear orders", "method": {"name": "r²SCAN+U+rVV10 (U = 1 eV on V)", "program": "dft", "known_error": "On oxides and halides with a U in our tests, it told rightly whether a magnet has a net moment or is an antiferromagnet in 158 of 184, missed measured ordered moments by 0.3 μB on average, and gave an order to 10 of 11 that really have none. Its competing phases and elements may have used any of our builds. Put on one zero, their energies agreed within 0.13 meV per atom in nine of ten, but about one magnetic run in fifty ended in another state."}, "notes": ["The moments are spins alone, and a site's is that within a sphere whose radius is about 0.4 of its atom's shortest bond.", "The values with spin–orbit coupling rest on a further run, with no atom moved and the spins started along c. All the others leave it out.", "In our tests on five chlorides and bromides, the gap in r²SCAN with a U was up to 1.5 eV too narrow."], "caution": "Some of these results are doubtful; see the notes after them.", "structure": {"cell": {"a": 7.225, "b": 7.912, "c": 13.037, "beta": 124.07}, "sites": [["Tl", "4e", 0.2897, 0.0902, 0.7519], ["Sn", "2a", 0, 0, 0], ["V", "2d", 0.5, 0, 0.5], ["Br", "4e", 0.163, 0.0143, 0.2634], ["Br", "4e", 0.235, 0.6736, 0.0436], ["Br", "4e", 0.3795, 0.206, 0.0453]], "relaxed_in": "r²SCAN+U+rVV10 (U = 1 eV on V)", "starting_structure": "a calculated one from the Alexandria database"}, "values": {"magnetic_order": "antiferromagnetic", "kind_of_order_is_decided_in_this_method": false, "net_moment_μB_per_formula_unit": 0.0, "site_moments_μB": {"V": [2.59, -2.59]}, "with_spin_orbit": {"sizes_of_spin_moments_μB": {"V": 2.59}}, "without_it_on_the_same_k_points": {"sizes_of_spin_moments_μB": {"V": 2.59}}, "list_of_orders": [{"order": "spins opposed in none of the V–V pairs at 7.23 Å and half at 7.59 Å", "energy_meV_per_magnetic_atom": -0.4}, {"order": "spins opposed in all of the V–V pairs at 7.23 Å and half at 7.59 Å", "energy_meV_per_magnetic_atom": -0.4}, {"order": "the ground state's order (spins opposed in none of the V–V pairs at 7.23 Å and all at 7.59 Å)", "energy_meV_per_magnetic_atom": -0.3}, {"order": "spins opposed in all of the V–V pairs at 7.23 Å and none at 7.59 Å", "energy_meV_per_magnetic_atom": -0.1}, {"order": "parallel spins", "energy_meV_per_magnetic_atom": 0}]}, "ground_state": {"method": "r²SCAN+U+rVV10", "program": "dft", "energy_above_hull_meV_per_atom": 41}, "notes_on_the_results": {"notes": ["By their coarse meshes of k-points, the list's energies can be several meV off.", "The magnetic order is undecided, since the lowest states are too close to rank with confidence. One of them has a net moment of 3.0 μB per formula unit, and the values are for another. Spins are parallel out to 7.23 Å, and opposed in all of the V–V pairs at 7.59 Å and in all at 7.62 Å. The spins form alternating (001) layers, 5.4 Å apart. With its spins parallel, the net moment is 3.00 μB per formula unit, which counts the spin outside the spheres too. The spins lie 7.2 Å or more apart and hardly couple, so they would be paramagnetic at all but the lowest temperatures.", "This is the lowest state found from seven collinear starts. The list's distances and energies, per V, are from rougher runs with fewer k-points, on the structure relaxed from parallel spins. With the full k-points, and relaxed only where that promised a gain, this state lies 0.3 meV per V below parallel spins. Relaxing this order promised next to no gain, so its structure is the one to which the parallel start relaxed. The order that is lowest in the list has no final run to set against this one, so the pattern of the opposed spins is in doubt. In the rougher runs, an opposed order at −0.1 meV per V has a gap in r²SCAN+U+rVV10 that is 0.25 eV wider than parallel spins'. The list leaves out further states, from 0.0 up."]}}